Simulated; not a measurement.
{"formula": "BeZnSi2P4", "space_group": "I-4", "property": "point defect", "of": {"defect": "interstitial H"}, "method": {"name": "HSE06 supercell at one k-point, with the atoms held where r²SCAN left them after a search in PBEsol, and corrected for its size", "program": "VASP 6.6.1, with our DFT code for the band gap and the permittivities, and pydefect 0.10.1 for the correction", "known_error": "Hydrogen's levels were 0.09 eV from measured ones on average in eight semiconductors."}, "notes": ["Charges from +1 to −1 were calculated, in a supercell of 48 atoms whose images lie 9.8 Å apart. There, at one mean-value k-point, away from Γ, VASP relaxed ten defect structures with PBEsol, and then, with r²SCAN, the best at each charge that the defect held. A relaxation stops, often at its first step in the second functional, once it is predicted to gain under 4 meV more in the first or 8 meV in the second, and that gain is counted. One that runs out of steps may have up to 50 meV left. The size correction (after Kumagai and Oba) uses a static permittivity of 10.5 to 10.8 by axis.", "Only its likeliest places were calculated, so a lower one may have been missed. Only the nearest neighbours are listed, so longer bonds may be left out.", "The remaining notes are on the crystal's structure and ground state.", "The gap in r²SCAN is typically 20 to 30% too narrow, by our tests."], "values": {"host_band_gap_eV": 1.97, "stable_charges": [1, -1], "transition_levels": [{"charges": "+1/-1", "above_valence_band_eV": 1.36, "below_conduction_band_eV": 0.61}]}, "structure": {"cell": {"a": 5.242, "c": 10.356}, "sites": [["Be", "2a", 0, 0, 0], ["Zn", "2c", 0, 0.5, 0.25], ["Si", "2b", 0, 0, 0.5], ["Si", "2d", 0, 0.5, 0.75], ["P", "8g", 0.2372, 0.2519, 0.8803]], "relaxed_in": "r²SCAN", "starting_structure": "a calculated one from the Open Quantum Materials Database"}, "ground_state": {"method": "r²SCAN", "program": "our DFT code", "energy_above_hull_meV_per_atom": 10, "magnetic_order": "none"}, "notes_on_the_results": {"notes": ["VASP then ran HSE06 on three of the defect's structures and on the perfect cell, with the atoms held. Those are the states that were stable in r²SCAN or might become so, and the hybrid hasn't tested any other charge. The valence-band top is the perfect cell's highest level, moved by r²SCAN's step from its k-point to the true top, and the gap of 2.0 eV is HSE06's by our DFT code.", "As the Fermi level rises through the gap, the defect's charge goes from +1 to −1. (+1/−1) lies 1.36 eV above the valence-band top and 0.61 eV below the conduction-band bottom. It takes more than one electron at once (negative U), and there the charge 0 lies 0.56 eV higher by a hydrogen-like estimate.", "Counting from the valence-band top, the study from r²SCAN's energies, in the same gap, has (+1/−1) at 1.36 eV.", "At a charge of +1, it has 1 P at 1.40 Å. At a charge of −1, it has 1 Si at 1.59 Å."]}, "run_times": {"this_property": ["Our DFT code, r²SCAN single point (8 atoms, 75 k-points): 6 s on 4 vCPUs (AMD EPYC).", "Our DFT code, HSE06 single point with band energies (8 atoms, 75 k-points, bands at 4 k-points): 61 s on 16 vCPUs (AMD EPYC).", "Our DFT code, r²SCAN single point with band energies (8 atoms, 128 k-points, bands at 4 k-points): 9 s on 4 vCPUs (AMD EPYC).", "Our DFT code, r²SCAN DFPT Γ-point phonons, permittivity and Born charges with their ground state (8 atoms, 5×5×5 k-mesh, further k-points of its own for the field's response): 15 s on 16 vCPUs (AMD EPYC).", "pydefect, finite-size charge corrections, 12 runs: 3 s each on 4 vCPUs (AMD EPYC), summing to 36 s.", "Its runs, timed or not, include those on the perfect crystal, and the semilocal search for the defect's structures."]}}